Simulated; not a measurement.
{"material": "amorphous Hf₀.₆Ge₀.₄O₂ on GaN", "family": "amorphous insulators on GaN and silicon carbide", "design": {"channel": "GaN", "host": "Hf", "guest": "Ge", "share": 0.4, "nitrogen": 0}, "what": "one cell of amorphous Hf₀.₆Ge₀.₄O₂", "formula": "Hf21Ge14O70", "method": "Quenched from the melt with the learned potential PET-MAD, which also gave the vibrations, and relaxed with its cell in r²SCAN (our DFT code). The gap with vibrations is from one snapshot, so its difference from the gap at rest is noisy. A gap is at Γ. It passes over one filled level for every 20 anions, and up to as many empty ones that are spread over fewer than ten atoms. The optical permittivity is from r²SCAN in VASP.", "check_against_measurements": {"summary": "Barriers for holes were compared with 18 photoemission values from three groups, mostly of simple oxides on GaN. A change of insulator within one group's values was 0.63 eV off, against 1.03 eV for predicting no change, but among the metal oxides alone it was hardly better than predicting no change. Barriers for electrons failed the same check (1.6 eV off, no better than no change), and oxynitrides, the interface's own dipole and the other properties are unchecked.", "properties": {"barrier for holes": {"bar": "missed, with an error in a change of 0.63 eV, where 0.5 was allowed and predicting no change gives 1.03", "least_change_taken_as_resolved": "0.65 eV"}}, "failed": {"barrier for electrons": "an error in a change of 1.63 eV, against a bar of 0.50 and 1.60 for predicting no change"}}, "known_limit": "Against 12 measured cases on GaN and SiC, ten of this method's conduction edges were within about 0.8 eV, as often high as low. MgO's was about 3 eV too low, and that of an oxide of Al and Ti 1.5 eV too high. So a change in the barrier for electrons between insulators was no better than predicting none.", "caveats": ["By our own rule, a cell is partly crystallised if its cations' strongest Bragg peak is over half a perfect crystal's. Glassy ones have 0.15 to 0.4 of it, and some lie between.", "The hybrid's gaps of these glasses can miss those of real films by about 2 eV either way. Silica's is 9.9 eV against a measured 8.9 (Afanas'ev and Stesmans, 2000), and MgO's barriers on GaN are 2.3 eV for holes and 0.1 for electrons, against a measured 1.2 and 2.8 (Supardan and colleagues, 2019)."], "quench_ps": 14.7, "partly_crystallised": false, "density_g_cm3": 6.628, "optical_permittivity_zz": 3.414, "gap_ev": {"r2scan": 4.272, "hse06": 5.41, "dielectric_dependent_pbe0": 6.596, "dielectric_dependent_pbe0_with_vibrations": 6.074}, "cations": {"Ge": {"anions_around": 4.071, "median_bond_angstrom": 1.755}, "Hf": {"anions_around": 6.238, "median_bond_angstrom": 2.089}}, "largest_force_left_ev_angstrom": 0.045, "structure_from_learned_potential": {"lattice_angstrom": [[11.356, 0.0, 0.0], [0.0, 11.356, 0.0], [0.0, 0.0, 11.356]], "sites_fractional": [["Ge", 0.8968, 0.6834, 0.8048], ["O", 0.9728, 0.8064, 0.5887], ["O", 0.4043, 0.8632, 0.6754], ["Ge", 0.4345, 0.1892, 0.5441], ["O", 0.8496, 0.5948, 0.9269], ["O", 0.2825, 0.9854, 0.9914], ["O", 0.8656, 0.3412, 0.4083], ["O", 0.2743, 0.3993, 0.151], ["O", 0.9835, 0.0049, 0.0304], ["O", 0.6078, 0.3005, 0.0716], ["O", 0.69, 0.4599, 0.8348], ["O", 0.0534, 0.073, 0.2556], ["O", 0.5702, 0.0022, 0.2927], ["O", 0.201, 0.4774, 0.3778], ["Hf", 0.0816, 0.7218, 0.1965], ["Ge", 0.1468, 0.6442, 0.8887], ["Hf", 0.4492, 0.7729, 0.5334], ["O", 0.7288, 0.9879, 0.9511], ["Ge", 0.777, 0.7766, 0.14], ["Hf", 0.7001, 0.3144, 0.4412], ["O", 0.4733, 0.4487, 0.7765], ["Ge", 0.6264, 0.141, 0.7076], ["Hf", 0.9848, 0.2848, 0.8128], ["O", 0.7052, 0.708, 0.2575], ["O", 0.7874, 0.7884, 0.7923], ["O", 0.179, 0.1972, 0.0284], ["O", 0.9151, 0.5481, 0.2824], ["Hf", 0.6311, 0.1534, 0.1808], ["O", 0.4963, 0.6065, 0.504], ["O", 0.0627, 0.4468, 0.5385], ["O", 0.735, 0.5148, 0.106], ["O", 0.0363, 0.4024, 0.1748], ["Hf", 0.669, 0.5973, 0.9496], ["Ge", 0.8995, 0.7989, 0.4547], ["O", 0.4947, 0.3215, 0.4913], ["Hf", 0.4023, 0.5999, 0.8473], ["O", 0.7437, 0.1316, 0.3445], ["O", 0.1565, 0.8957, 0.7161], ["O", 0.8313, 0.9386, 0.4259], ["Hf", 0.0217, 0.4079, 0.3554], ["Ge", 0.2929, 0.51, 0.2565], ["O", 0.2941, 0.4101, 0.6003], ["Ge", 0.2635, 0.2016, 0.8903], ["Hf", 0.1565, 0.2976, 0.5694], ["Hf", 0.6505, 0.0039, 0.4643], ["Hf", 0.1847, 0.0901, 0.3819], ["O", 0.4845, 0.0602, 0.4856], ["Hf", 0.4705, 0.4678, 0.5986], ["O", 0.4465, 0.513, 0.2615], ["O", 0.895, 0.1559, 0.8747], ["Hf", 0.5486, 0.3373, 0.9034], ["Hf", 0.1578, 0.3993, 0.0248], ["Ge", 0.1221, 0.8494, 0.5784], ["Hf", 0.1391, 0.0287, 0.0966], ["O", 0.9789, 0.3961, 0.959], ["O", 0.3568, 0.6126, 0.6778], ["O", 0.305, 0.0431, 0.2617], ["O", 0.1191, 0.5727, 0.7489], ["O", 0.4778, 0.9173, 0.8992], ["O", 0.1684, 0.3205, 0.85], ["O", 0.3788, 0.8452, 0.3919], ["O", 0.6831, 0.766, 0.0198], ["O", 0.0969, 0.2467, 0.4062], ["O", 0.2749, 0.0917, 0.7886], ["O", 0.6685, 0.4297, 0.5906], ["O", 0.284, 0.1776, 0.511], ["O", 0.5233, 0.5057, 0.0023], ["O", 0.5975, 0.289, 0.2886], ["Hf", 0.6492, 0.8738, 0.8477], ["O", 0.6456, 0.989, 0.708], ["O", 0.8065, 0.1393, 0.1259], ["O", 0.8093, 0.675, 0.4699], ["O", 0.1459, 0.8629, 0.1415], ["O", 0.6036, 0.8447, 0.5047], ["O", 0.2592, 0.525, 0.9296], ["O", 0.0665, 0.2086, 0.6772], ["O", 0.8069, 0.9186, 0.1814], ["O", 0.5562, 0.6941, 0.8458], ["O", 0.8706, 0.3467, 0.7018], ["O", 0.9123, 0.7061, 0.1169], ["O", 0.3958, 0.265, 0.9297], ["O", 0.0255, 0.7443, 0.8609], ["O", 0.9991, 0.7864, 0.339], ["Ge", 0.8506, 0.0694, 0.9887], ["Hf", 0.5839, 0.4417, 0.1867], ["O", 0.1293, 0.9659, 0.4781], ["O", 0.6886, 0.1669, 0.5634], ["O", 0.5037, 0.0879, 0.0835], ["O", 0.2746, 0.7407, 0.878], ["Ge", 0.7731, 0.4609, 0.703], ["O", 0.4332, 0.8612, 0.1498], ["Hf", 0.9173, 0.5171, 0.0814], ["Ge", 0.4253, 0.9387, 0.2838], ["Hf", 0.8774, 0.0388, 0.2751], ["Ge", 0.7779, 0.5994, 0.3404], ["O", 0.6591, 0.2197, 0.8319], ["O", 0.0851, 0.5921, 0.0373], ["O", 0.2045, 0.728, 0.5296], ["O", 0.861, 0.5875, 0.6881], ["Ge", 0.4299, 0.9645, 0.0365], ["O", 0.2333, 0.6472, 0.2235], ["O", 0.4775, 0.1914, 0.6923], ["Hf", 0.303, 0.915, 0.803], ["Hf", 0.1937, 0.5646, 0.5959], ["O", 0.6812, 0.4808, 0.3444]]}, "structure_after_r2scan": {"lattice_angstrom": [[11.141, -0.053, 0.191], [-0.053, 11.43, 0.327], [0.191, 0.327, 11.591]], "sites_fractional": [["Ge", 0.8988, 0.6803, 0.7934], ["O", 0.9812, 0.7908, 0.5758], ["O", 0.4074, 0.8671, 0.6796], ["Ge", 0.4335, 0.1972, 0.5443], ["O", 0.8513, 0.5947, 0.9219], ["O", 0.2952, 0.9971, 0.0021], ["O", 0.8645, 0.3637, 0.4078], ["O", 0.286, 0.3985, 0.1325], ["O", 0.9807, 0.9886, 0.0783], ["O", 0.6056, 0.3048, 0.0757], ["O", 0.6879, 0.4653, 0.8342], ["O", 0.0568, 0.0718, 0.2638], ["O", 0.557, 0.0213, 0.2973], ["O", 0.2195, 0.3801, 0.3566], ["Hf", 0.0623, 0.7138, 0.1955], ["Ge", 0.1398, 0.6439, 0.8931], ["Hf", 0.4442, 0.7787, 0.5392], ["O", 0.7622, 0.9745, 0.9352], ["Ge", 0.7604, 0.7832, 0.1325], ["Hf", 0.6974, 0.329, 0.4428], ["O", 0.4675, 0.4435, 0.7833], ["Ge", 0.6262, 0.1478, 0.7024], ["Hf", 0.9976, 0.292, 0.8142], ["O", 0.6906, 0.7026, 0.2493], ["O", 0.7791, 0.775, 0.7814], ["O", 0.1786, 0.1848, 0.0427], ["O", 0.9171, 0.5615, 0.2693], ["Hf", 0.6421, 0.1542, 0.1816], ["O", 0.4979, 0.6161, 0.5123], ["O", 0.0803, 0.4803, 0.5107], ["O", 0.7304, 0.5167, 0.1028], ["O", 0.0274, 0.3947, 0.1685], ["Hf", 0.6658, 0.6006, 0.9441], ["Ge", 0.8958, 0.7993, 0.4513], ["O", 0.4964, 0.3345, 0.4952], ["Hf", 0.4007, 0.5915, 0.8554], ["O", 0.7566, 0.1179, 0.3288], ["O", 0.158, 0.8974, 0.715], ["O", 0.8292, 0.9378, 0.4319], ["Hf", 0.026, 0.4175, 0.3422], ["Ge", 0.2866, 0.4798, 0.2546], ["O", 0.2953, 0.4284, 0.5935], ["Ge", 0.266, 0.182, 0.9036], ["Hf", 0.1629, 0.3201, 0.5435], ["Hf", 0.6499, 0.0142, 0.4583], ["Hf", 0.1749, 0.1074, 0.3863], ["O", 0.4841, 0.0691, 0.4945], ["Hf", 0.4737, 0.4737, 0.6064], ["O", 0.4376, 0.5166, 0.2559], ["O", 0.9436, 0.1451, 0.8884], ["Hf", 0.5509, 0.3325, 0.9074], ["Hf", 0.1565, 0.3777, 0.0267], ["Ge", 0.1265, 0.8552, 0.5815], ["Hf", 0.1553, 0.0148, 0.123], ["O", 0.9844, 0.404, 0.9544], ["O", 0.3564, 0.6147, 0.6888], ["O", 0.2935, 0.045, 0.2592], ["O", 0.1072, 0.5682, 0.7607], ["O", 0.4815, 0.9149, 0.9005], ["O", 0.1783, 0.3084, 0.8641], ["O", 0.3759, 0.8509, 0.3963], ["O", 0.6719, 0.765, 0.0136], ["O", 0.0654, 0.2416, 0.42], ["O", 0.2677, 0.0842, 0.7972], ["O", 0.6709, 0.4349, 0.5941], ["O", 0.283, 0.1885, 0.5056], ["O", 0.517, 0.5042, 0.9976], ["O", 0.6086, 0.2897, 0.2907], ["Hf", 0.6572, 0.877, 0.8459], ["O", 0.6498, 0.9979, 0.7121], ["O", 0.8125, 0.1386, 0.113], ["O", 0.8109, 0.6696, 0.4588], ["O", 0.1651, 0.8423, 0.1498], ["O", 0.6001, 0.855, 0.5033], ["O", 0.2453, 0.5197, 0.9311], ["O", 0.0848, 0.2461, 0.6752], ["O", 0.7644, 0.9216, 0.1819], ["O", 0.5503, 0.6945, 0.845], ["O", 0.8676, 0.3439, 0.714], ["O", 0.9009, 0.7205, 0.107], ["O", 0.403, 0.2433, 0.9338], ["O", 0.0237, 0.7465, 0.849], ["O", 0.9744, 0.8158, 0.3153], ["Ge", 0.8692, 0.0598, 0.9943], ["Hf", 0.5808, 0.4401, 0.1868], ["O", 0.1311, 0.9721, 0.4803], ["O", 0.69, 0.1746, 0.5565], ["O", 0.5397, 0.0805, 0.0682], ["O", 0.2714, 0.7381, 0.8824], ["Ge", 0.7744, 0.4606, 0.7038], ["O", 0.4385, 0.87, 0.1567], ["Hf", 0.9155, 0.5182, 0.0722], ["Ge", 0.4189, 0.9454, 0.2839], ["Hf", 0.8825, 0.0129, 0.2623], ["Ge", 0.774, 0.6037, 0.3322], ["O", 0.6587, 0.224, 0.8221], ["O", 0.0779, 0.609, 0.0424], ["O", 0.2201, 0.7389, 0.542], ["O", 0.8673, 0.5856, 0.6833], ["Ge", 0.4463, 0.9682, 0.035], ["O", 0.1656, 0.5837, 0.2672], ["O", 0.474, 0.1946, 0.6895], ["Hf", 0.3049, 0.9108, 0.8051], ["Hf", 0.1922, 0.5761, 0.6132], ["O", 0.6723, 0.4871, 0.342]]}, "run_times": ["r²SCAN and HSE06 on the channel's crystal in our DFT code (4 atoms): 11 s on 16 vCPUs (Intel Xeon).", "melt, quench and vibrations of the glass with PET-MAD, 6 runs (105 atoms): 2,201 to 2,334 s each on 4 vCPUs (AMD EPYC).", "r²SCAN relaxation of the glass in our DFT code, 6 runs (105 atoms): 218 to 777 s each on 16 vCPUs (AMD EPYC, Intel Xeon).", "levels of the glass in our DFT code, once with HSE06 and twice with dielectric-dependent PBE0, 6 runs (105 atoms): 454 to 1,635 s each on 16 vCPUs (AMD EPYC, Intel Xeon).", "melt and quench of the insulator on the channel with PET-MAD, 10 runs (288 atoms): 1,065 to 1,591 s each on 16 vCPUs (AMD EPYC).", "r²SCAN relaxation of the stack in our DFT code, 10 runs (378 atoms): 314 to 1,079 s each on 16 vCPUs (AMD EPYC, Intel Xeon)."]}